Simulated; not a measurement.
{"formula": "NaGaHfCl6", "space_group": "P-31c", "property": "relaxed structure and formation energy", "method": {"name": "r²SCAN+rVV10", "program": "dft"}, "notes": ["A learned potential took the relaxation's first steps, and DFT finished it. No distortion of lower symmetry was looked for, except any that an order of spins or orbitals brings, so the crystal may be unstable against one.", "The values with spin–orbit coupling rest on a further run, with no atom moved. All the others leave it out.", "The hull is built from a list of measured and predicted phases of these elements, in the same method. Most of those were relaxed by a learned potential and then loosely by DFT, which in a few left the potential's cell as it was.", "In our tests the cohesive energies of 22 transition metals missed by 0.4 eV per atom on average, and a compound carries its elements' errors in proportion.", "The formation energy is relative to bcc Na, α-Ga, hcp Hf and Cl₂ molecules.", "Our list of phases has no other structure of this formula, so none was compared.", "The gap of a halide in r²SCAN+rVV10 is typically 25 to 35% too narrow, by our tests."], "structure": {"cell": {"a": 6.826, "c": 12.107}, "sites": [["Na", "2c", "1/3", "2/3", 0.25], ["Ga", "2b", 0, 0, 0], ["Hf", "2d", "2/3", "1/3", 0.25], ["Cl", "12i", 0.0328, 0.3806, 0.6325]], "relaxed_in": "r²SCAN+rVV10", "before_relaxation": {"source": "a calculated one from the Alexandria database", "space_group": "P-31c", "cell": {"a": 6.964, "c": 12.663}, "sites": [["Na", "2c", "1/3", "2/3", 0.25], ["Ga", "2b", 0, 0, 0], ["Hf", "2d", "2/3", "1/3", 0.25], ["Cl", "12i", 0.0392, 0.3824, 0.6375]]}}, "values": {"formation_energy_eV_per_atom": -1.869, "energy_above_hull_meV_per_atom": 43, "cohesive_energy_eV_per_atom": 3.95, "band_gap_eV": 2.92, "gap_is_direct": false, "least_direct_gap_eV": 3.2, "density_g_per_cm3": 3.29, "volume_Å3_per_atom": 27.14, "magnetic_order": "none", "formation_energy_with_spin_orbit_eV_per_atom": -1.867, "band_gap_with_spin_orbit_eV": 2.88, "least_direct_gap_with_spin_orbit_eV": 3.13, "dimensions_of_bonding": 3, "is_polar": false, "nearest_neighbours_Å": {"Hf–Cl": 2.46, "Na–Cl": 2.75, "Ga–Cl": 2.97}, "neighbours": {"Na": "6 Cl at 2.75 Å [NaCl₆ octahedron, angles 76 to 96°]", "Ga": "6 Cl at 2.97 Å [GaCl₆ octahedron, angles 87 to 93°]", "Hf": "6 Cl at 2.46 Å [HfCl₆ octahedron]", "Cl": "1 Hf at 2.46 Å, 1 Na at 2.75 Å and 1 Ga at 2.97 Å"}, "shortest_distances_of_other_pairs_Å": {"Na–Hf": 3.94}, "lowest_mixture_of_other_formulas": [{"formula": "HfCl4", "space_group": "P2/c", "share_of_atoms": 0.417, "formation_energy_eV_per_atom": -2.168, "structure_is_from": "the Materials Project"}, {"formula": "NaGaCl3", "space_group": "P2_1/m", "share_of_atoms": 0.278, "formation_energy_eV_per_atom": -1.655, "structure_is_by_analogy": true}, {"formula": "Na2HfCl6", "space_group": "P2_1/c", "share_of_atoms": 0.25, "formation_energy_eV_per_atom": -2.196, "structure_is_from": "OQMD"}, {"formula": "Ga", "share_of_atoms": 0.056}], "energy_above_that_mixture_meV_per_atom": 43}, "notes_on_the_results": {"notes": ["Through its 6 Cl, Na shares edges with 3 Hf, and corners with 6 Ga. Through its 6 Cl, Ga shares corners with 6 Na and 6 Hf. Through its 6 Cl, Hf shares edges with 3 Na, and corners with 6 Ga.", "No moments survive from a start with parallel spins.", "The band gap is indirect, from Γ to M. The least direct gap lies at Γ."], "on_the_method": {"known_error": "On compounds with a large volume per atom in our tests, it missed measured formation enthalpies by 0.06 eV per atom and volumes by 1.7% on average. Its competing phases and elements may have used any of our builds. Put on one zero, their energies agreed within 0.13 meV per atom in nine of ten, but about one magnetic run in fifty ended in another state."}}, "run_times": {"relaxation_and_ground_state": ["The learned potential PET-MAD, first guess at the structure, which DFT may not use (18 atoms): 14 s on 4 vCPUs (AMD EPYC).", "r²SCAN+rVV10 single point, 2 runs (18 atoms): 15 s (18 k-points) and 33 s (32 k-points, spin-polarised) on 4 vCPUs (Intel Xeon).", "r²SCAN+rVV10 relaxation, 2 runs (18 atoms): 7 s (32 k-points, 6 steps) and 10 s (75 k-points, 2 steps) on 16 vCPUs.", "r²SCAN+rVV10 single point with band energies (18 atoms, 32 k-points, bands at 25 k-points): 13 s on 16 vCPUs (Intel Xeon).", "r²SCAN+rVV10 single point with band energies (18 atoms, 32 k-points, bands at 9 k-points): 18 s on 4 vCPUs (Intel Xeon).", "r²SCAN+rVV10+SOC single point with band energies (18 atoms, 18 k-points, bands at 9 k-points): 33 s on 16 vCPUs (Intel Xeon).", "Together these used 22 vCPU-minutes."]}}